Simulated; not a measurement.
{"formula": "Y3TlC", "space_group": "Pm-3m", "property": "plasma frequency and Fermi velocity", "method": {"name": "r²SCAN", "program": "The DFT code and BoltzTraP2 26.3.1", "known_error": "In our tests on 28 metals, its plasma frequencies missed the measured ones by 13% in the median and were mostly too high, most of all in the magnets Fe and FeSn, at 1.7 and 2.6 times the measured."}, "notes": ["BoltzTraP2 interpolated the bands from 440 irreducible k-points. The sums over the Fermi surface are at 300 K, without spin–orbit coupling. The plasma frequency is Drude's, unscreened. All electrons are taken to have one mean free path λ, which isn't calculated. Correlations that make electrons heavier are left out."], "caution": "Some of these results are doubtful; see the notes after them.", "values": {"plasma_frequency_eV": 0.59, "rms_fermi_velocity_1e5_m_per_s": 2.52, "resistivity_times_mean_free_path_1e-16_ohm_m2": 381}, "structure": {"cell": {"a": 4.91}, "sites": [["Y", "3c", 0, 0.5, 0.5], ["Tl", "1a", 0, 0, 0], ["C", "1b", 0.5, 0.5, 0.5]], "relaxed_in": "r²SCAN", "starting_structure": "a calculated one from the Materials Project"}, "ground_state": {"method": "r²SCAN", "program": "dft", "energy_above_hull_meV_per_atom": 0, "magnetic_order": "none"}, "notes_on_the_results": {"notes": ["In this method it has few carriers, whose number rests on a slight overlap of the bands, so these figures are only rough.", "The remaining notes are on the crystal's structure and ground state.", "The ground state's bands, in r²SCAN, touch or overlap only slightly, and that functional can close a real gap."]}, "run_times": {"this_property": ["r²SCAN single point with band energies, 6 runs (5 atoms, 500 k-points): from 5 s (bands at 40 k-points) to 11 s (bands at 168 k-points) on 4 vCPUs (AMD EPYC), summing to 51 s.", "r²SCAN single point with band energies (5 atoms, 500 k-points, bands at 440 k-points): 6 s on 16 vCPUs (AMD EPYC).", "BoltzTraP2, band interpolation and Boltzmann transport, 4 runs (5 atoms, 5 bands): from 3 s (40 irreducible k-points) to 6 s (440 irreducible k-points) on 4 vCPUs (AMD EPYC), summing to 15 s.", "Together these used 6.0 vCPU-minutes."]}}